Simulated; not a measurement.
{"formula": "Li2CeBiS4", "space_group": "P2/m", "property": "electric field gradients and quadrupole couplings", "method": {"name": "r²SCAN", "program": "dft", "known_error": "In our tests on 74 crystals, none a known magnet or with a U, 83 quadrupole couplings lay typically 10% from the measured ones, but small ones can be far off, and in four salts with nearly degenerate d orbitals Fe's Mössbauer splittings were mostly 1.6 to 3 times too large."}, "notes": ["The gradients are for atoms at rest. Vzz is the tensor's principal value of largest size. A coupling is the size of eQVzz/h, for the isotope's tabulated quadrupole moment Q (Stone, IAEA, INDC(NDS)-0833, 2021, and for Bi arXiv:2503.19488). A site's number counts its element's sites in the structure's order. The gradients are calculated with harder PAW data than usual, which can change the gradients at elements other than Bi by about a tenth.", "Spin–orbit coupling is left out, which can move the gradients at and beside Ce and Bi. In our tests it moved some heavy elements' by next to nothing, and Bi's in Bi₂Se₃ by over half.", "The gradients are those of the magnetic state, whose order, uneven filling of the orbitals or slight distortion can give a site a gradient or an asymmetry that the structure's symmetry forbids. Where it makes a site's atoms differ, the largest is given. An NQR line leaves out the hyperfine field of that order, which would split it.", "The remaining notes are on the crystal's structure and ground state.", "r²SCAN leaves the 4f electron of trivalent Ce at the Fermi level, which can make an insulator a metal. A partly filled 4f shell has several states in r²SCAN, and a calculation can end in one that is up to 0.1 eV per atom above the lowest.", "The ground state leaves out spin–orbit coupling, which may narrow or close its gap.", "Beside the open 4f shell of trivalent Ce, Eu or Yb, the gap in r²SCAN usually opens at the 4f levels, and was 4 to 8 times too narrow in our tests on five oxides.", "r²SCAN can choose the wrong magnetic order, or give one to a crystal that really has none."], "caution": "The crystal's structure or ground state is in some doubt; see the notes after the results.", "values": {"sites": {"Li1": {"Vzz_1e21_V_per_m2": 0.025, "asymmetry": 0.2, "isotope": "7Li", "quadrupole_coupling_size_MHz": 0.024, "highest_NQR_line_MHz": 0.012}, "Li2": {"Vzz_1e21_V_per_m2": 0.027, "asymmetry": 0.2, "isotope": "7Li", "quadrupole_coupling_size_MHz": 0.027, "highest_NQR_line_MHz": 0.013}, "Ce": {"Vzz_1e21_V_per_m2": null}, "Bi": {"Vzz_1e21_V_per_m2": 2.0, "asymmetry": 0.27, "Vzz_axis": "at 84° to its shortest bond (to S)", "isotope": "209Bi", "quadrupole_coupling_size_MHz": 20.4, "highest_NQR_line_MHz": 3.37}, "S1": {"Vzz_1e21_V_per_m2": 6.46, "asymmetry": 0.0, "isotope": "33S", "quadrupole_coupling_size_MHz": 10.8, "highest_NQR_line_MHz": 5.42}, "S2": {"Vzz_1e21_V_per_m2": -6.62, "asymmetry": 0.1, "isotope": "33S", "quadrupole_coupling_size_MHz": 11.1, "highest_NQR_line_MHz": 5.56}}}, "structure": {"cell": {"a": 6.68, "b": 4.036, "c": 6.985, "beta": 110.4}, "sites": [["Li", "1a", 0, 0, 0], ["Li", "1f", 0, 0.5, 0.5], ["Ce", "1e", 0.5, 0.5, 0], ["Bi", "1g", 0.5, 0, 0.5], ["S", "2m", 0.2422, 0, 0.7446], ["S", "2n", 0.2401, 0.5, 0.2491]], "relaxed_in": "r²SCAN", "starting_structure": "a calculated one from the Alexandria database"}, "ground_state": {"method": "r²SCAN", "program": "dft", "energy_above_hull_meV_per_atom": 19, "magnetic_order": "ferromagnetic", "kind_of_order_is_decided_in_this_method": false}, "notes_on_the_results": {"notes": ["In 10²¹ V/m², Vzz comes out as +2.26 (asymmetry 0.44) at Ce. That isn't given as a value, since the f shell may be partly filled, and this calculation can't be relied on for which of its orbitals are filled.", "By Löwdin's projections, Bi's p orbital along the axis of Vzz holds 0.70 electrons, and the two across it 0.71 each on average. These counts move charge from anions to cations, so they compare only between sites with like neighbours, and to about 0.03 electron. In our tests an imbalance of under 0.2 electron followed the gradient poorly.", "The remaining notes are on the crystal's structure and ground state.", "The magnetic order is undecided, since the lowest states are too close to rank with confidence.", "The magnetic order is in doubt, since the runs that ranked the orders may have filled the orbitals differently."]}, "run_times": {"this_property": ["r²SCAN single point with electric field gradients (8 atoms, 224 k-points, spin-polarised, 800 eV cutoff): 87 s on 16 vCPUs (Intel Xeon).", "r²SCAN single point (8 atoms, 224 k-points, spin-polarised): 36 s on 16 vCPUs (Intel Xeon).", "Together these used 33 vCPU-minutes."]}}